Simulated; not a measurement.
{"material": "amorphous Hf₈₆Mg₁₄ oxide", "family": "amorphous high-κ oxides", "design": {"base": "Hf", "second": "Mg", "second_percent": 14, "third": null, "third_percent": 0, "fourth": null, "fourth_percent": 0, "nitrogen": 0}, "nominal_atomic_percent": {"Hf": 30.07, "Mg": 4.9, "O": 65.03}, "method": "One cell of this glass, which learned potentials quenched from the melt and DFT then relaxed. One cell's values scatter about the glass's. Springs kept the hot anions from pairing. So fast a quench leaves more disorder than a real glass has, and the composition may really crystallise or unmix. VASP then calculated the cells in r²SCAN+rVV10 at one k-point, without spin. A cell counts as relaxed if no force is over 0.15 eV/Å. A learned potential proposes how the ions follow a strain or a field, and directions in which it slides are pinned. That can leave one cell's modulus a fifth too high. The moduli are Voigt's averages, an upper bound. Neighbours are counted within 1.32 times the cation's usual distance to its three nearest anions, and their means are over the cations. The mean bond length averages each kind of bond's median. The formation energy is from the elements' crystals and molecules, whose runs had their own cutoff and k-meshes, with no correction. The electrons' responses are plain r²SCAN's. The spectrum is of independent electrons on a finer mesh, with the empty bands raised by HSE06's shift. Tauc's line is fitted where α is 30,000 to 200,000 per cm, and no gap is given where it ends well below the cells' lowest transitions. The index is at 633 nm, from ε∞ in a finite field, with that spectrum's dispersion.", "check_against_measurements": {"summary": "Against measurements on dense films and bulk glasses of oxides and oxynitrides, this method's mean error, and its root-mean-square error in a change, were: density 1% low and 5% (45 cases); Young's modulus 18% low and 21% (29 cases); index 1% high and 3% (34 cases); dielectric constant κ 3% low and 37% (76 cases); Tauc gap 13% low and 23% (31 cases, and 1 with no value). Over amorphous materials of all sorts, they were 1% high and 2% for 50 bond lengths, and 1% high and 13% for 53 coordination numbers. No formation energy or thermal conductivity was compared.", "properties": {"density": {"bar": "met", "least_change_taken_as_resolved": "12%"}, "Young's modulus": {"bar": "missed, with an error in a change of 21% (23% among films), against a bar of 11% and 64% for predicting no change", "least_change_taken_as_resolved": "26%"}, "refractive index": {"bar": "missed, with an error in a change of 4.1% among films, against a bar of 3.5% and 19% for predicting no change", "least_change_taken_as_resolved": "7%"}, "dielectric constant κ": {"bar": "missed, with an error in a change of 37% (45% among films), against a bar of 15% and 90% for predicting no change", "least_change_taken_as_resolved": "57%"}, "Tauc gap": {"bar": "missed, with an error in a change of 23%, against a bar of 9% and 39% for predicting no change", "least_change_taken_as_resolved": "26%"}, "mean bond length": {"bar": "missed, with an error in a change of 2.7% among films, against a bar of 2% and 22% for predicting no change", "least_change_taken_as_resolved": "4%"}, "mean coordination number": {"bar": "missed, with an error in a change of 13% (15% among films), against a bar of 10% and 69% for predicting no change", "least_change_taken_as_resolved": "17%"}}}, "atoms_in_the_cell": {"Hf": 30, "Mg": 5, "O": 65}, "density_g_per_cm3": 8.715, "youngs_modulus_gpa": 137.019, "mean_coordination": 6.229, "mean_bond_length_angstrom": 2.097, "formation_energy_ev_per_atom": -3.638, "static_dielectric_constant": 17.097, "refractive_index": 2.032, "tauc_gap_ev": 5.609, "bulk_modulus_gpa": 111.258, "shear_modulus_gpa": 52.913, "electronic_dielectric_constant": 4.014, "hse06_gap_between_levels_at_gamma_ev": 5.139, "failures": [], "structure_from_the_learned_potential": {"cubic_cell_side_angstrom": 10.795, "positions_angstrom": {"Hf": [[9.689, 1.703, 8.288], [9.043, 4.942, 9.109], [4.072, 8.592, 7.202], [1.706, 7.512, 5.487], [4.47, 5.771, 9.386], [4.229, 0.542, 10.17], [1.241, 10.729, 5.865], [0.969, 1.769, 2.742], [6.861, 4.436, 3.95], [1.226, 8.657, 2.511], [9.448, 6.458, 6.343], [6.558, 3.917, 6.966], [9.44, 9.346, 8.142], [1.096, 6.908, 8.682], [1.486, 5.499, 0.924], [0.442, 10.68, 0.045], [9.06, 3.096, 1.431], [6.465, 9.836, 4.41], [3.555, 2.615, 7.222], [6.286, 0.244, 7.639], [7.078, 7.439, 8.258], [9.76, 7.634, 0.352], [4.14, 7.066, 3.307], [3.473, 8.481, 0.162], [6.726, 5.734, 0.9], [6.368, 1.358, 2.252], [3.956, 3.567, 1.763], [1.521, 3.057, 9.621], [10.048, 5.319, 3.38], [9.104, 1.845, 4.851]], "Mg": [[4.056, 2.05, 4.501], [7.53, 0.049, 10.565], [1.585, 4.597, 6.232], [6.31, 8.716, 1.43], [6.566, 3.005, 10.042]], "O": [[10.481, 1.612, 1.136], [1.663, 7.555, 0.654], [10.544, 6.909, 2.217], [7.584, 1.948, 0.586], [5.839, 8.304, 3.298], [0.232, 0.943, 4.402], [3.185, 5.42, 2.078], [2.211, 6.322, 7.064], [2.491, 10.244, 10.501], [8.101, 0.097, 4.685], [8.205, 4.887, 2.382], [2.018, 7.006, 3.573], [3.355, 8.614, 2.229], [1.437, 10.73, 2.048], [1.761, 3.429, 7.72], [5.102, 9.685, 0.207], [7.65, 3.165, 5.441], [3.815, 7.671, 5.244], [5.906, 5.084, 5.518], [10.05, 2.429, 6.527], [0.036, 7.882, 7.025], [2.371, 5.296, 9.8], [5.161, 6.996, 7.821], [10.35, 9.279, 1.297], [7.799, 7.472, 0.922], [7.925, 5.549, 7.383], [10.225, 3.197, 3.601], [4.879, 4.135, 8.199], [2.776, 2.445, 3.084], [10.671, 10.694, 7.279], [0.139, 8.725, 9.553], [10.762, 4.402, 1.611], [5.551, 1.965, 6.775], [3.299, 3.674, 5.613], [10.712, 5.995, 10.287], [8.298, 8.138, 6.737], [0.312, 5.811, 5.127], [2.871, 1.062, 6.008], [7.907, 3.185, 8.466], [5.721, 5.725, 2.714], [5.321, 0.513, 3.856], [5.389, 3.114, 3.224], [6.111, 1.108, 9.46], [7.15, 10.402, 1.813], [4.906, 6.98, 0.344], [8.132, 4.409, 0.072], [8.248, 0.435, 7.499], [9.359, 10.758, 9.795], [4.741, 1.692, 1.023], [10.547, 5.438, 7.766], [2.167, 3.381, 0.731], [7.943, 2.394, 3.048], [10.245, 3.352, 9.546], [2.256, 9.159, 6.702], [3.116, 7.7, 9.069], [5.227, 4.29, 0.213], [5.764, 9.512, 6.268], [0.918, 9.177, 4.481], [8.544, 5.808, 4.648], [6.612, 5.917, 9.581], [3.315, 2.082, 9.262], [8.89, 7.252, 9.208], [4.437, 10.245, 8.328], [7.218, 9.336, 8.906], [0.734, 1.244, 9.331]]}}, "structure_relaxed_by_dft": {"cubic_cell_side_angstrom": 10.748, "positions_angstrom": {"Hf": [[9.654, 1.718, 8.246], [8.982, 4.938, 9.074], [4.073, 8.552, 7.116], [1.681, 7.463, 5.463], [4.44, 5.741, 9.358], [4.231, 0.566, 10.078], [1.254, 10.687, 5.843], [1.034, 1.793, 2.694], [6.848, 4.417, 3.943], [1.232, 8.649, 2.504], [9.384, 6.441, 6.3], [6.523, 3.905, 6.93], [9.395, 9.317, 8.072], [1.103, 6.902, 8.653], [1.471, 5.519, 0.964], [0.462, 10.624, 0.022], [9.033, 3.034, 1.39], [6.529, 9.771, 4.266], [3.49, 2.678, 7.208], [6.221, 0.266, 7.472], [7.032, 7.422, 8.191], [9.72, 7.631, 0.336], [4.108, 6.99, 3.3], [3.505, 8.472, 0.175], [6.697, 5.689, 0.896], [6.328, 1.332, 2.27], [3.97, 3.548, 1.8], [1.498, 3.05, 9.66], [9.982, 5.289, 3.332], [9.108, 1.836, 4.823]], "Mg": [[4.099, 2.01, 4.563], [7.429, 0.024, 10.322], [1.419, 4.554, 6.26], [6.288, 8.639, 1.457], [6.55, 2.969, 10.009]], "O": [[10.47, 1.599, 1.102], [1.683, 7.557, 0.641], [10.521, 6.867, 2.163], [7.546, 1.803, 0.578], [5.805, 8.142, 3.307], [0.28, 0.974, 4.367], [3.168, 5.395, 2.086], [2.176, 6.275, 7.042], [2.52, 10.212, 10.434], [8.123, 0.093, 4.781], [8.164, 4.843, 2.354], [1.975, 6.968, 3.529], [3.362, 8.586, 2.228], [1.48, 10.697, 2.015], [1.713, 3.457, 7.769], [5.182, 9.705, 0.221], [7.642, 3.159, 5.42], [3.766, 7.602, 5.225], [5.852, 5.067, 5.487], [10.046, 2.486, 6.499], [0.024, 7.857, 7.004], [2.367, 5.247, 9.825], [5.125, 6.962, 7.792], [10.306, 9.263, 1.309], [7.776, 7.429, 0.927], [7.865, 5.549, 7.34], [10.212, 3.207, 3.547], [4.842, 4.132, 8.155], [2.849, 2.387, 3.119], [10.608, 10.678, 7.221], [0.153, 8.709, 9.509], [10.669, 4.396, 1.541], [5.477, 2.005, 6.651], [3.172, 3.698, 5.596], [10.664, 5.994, 10.233], [8.259, 8.124, 6.671], [0.275, 5.806, 5.084], [2.873, 1.06, 6.04], [7.878, 3.192, 8.413], [5.649, 5.595, 2.673], [5.314, 0.505, 3.917], [5.415, 3.044, 3.231], [6.063, 1.155, 9.309], [7.09, 10.241, 2.199], [4.924, 6.976, 0.369], [8.041, 4.322, 0.061], [8.19, 0.487, 7.491], [9.318, 10.692, 9.74], [4.747, 1.705, 0.995], [10.475, 5.412, 7.718], [2.13, 3.323, 0.846], [7.95, 2.327, 3.024], [10.17, 3.338, 9.562], [2.231, 9.107, 6.694], [3.109, 7.638, 9.061], [5.189, 4.279, 0.195], [5.733, 9.448, 6.177], [0.918, 9.149, 4.463], [8.476, 5.801, 4.602], [6.6, 5.902, 9.533], [3.287, 2.115, 9.259], [8.844, 7.251, 9.153], [4.433, 10.201, 8.267], [7.174, 9.322, 8.824], [0.735, 1.237, 9.277]]}}, "run_times": ["melt and quench on the learned potential PET-MAD-S 1.6 (with VASP's single points, to correct its pressure), 6 runs (100 atoms): 4,828 to 10,140 s each on 4 vCPUs (AMD EPYC).", "r²SCAN+rVV10 relaxation in VASP, 6 runs (100 atoms): 298 to 549 s each on 16 vCPUs (AMD EPYC, Intel Xeon).", "r²SCAN response to a field in VASP, 4 runs (100 atoms): 741 to 1,797 s each on 16 vCPUs (AMD EPYC, Intel Xeon).", "r²SCAN+rVV10 force constants in VASP, 4 runs (100 atoms): 545 to 769 s each on 16 vCPUs (AMD EPYC, Intel Xeon).", "r²SCAN+rVV10 elastic constants in VASP, 6 runs (100 atoms): 871 to 1,146 s each on 16 vCPUs (AMD EPYC, Intel Xeon).", "HSE06 levels in VASP, 4 runs (100 atoms): 164 to 418 s each on 16 vCPUs (AMD EPYC, Intel Xeon).", "r²SCAN optical spectrum in VASP, 4 runs (100 atoms): 680 to 779 s each on 16 vCPUs (AMD EPYC)."]}